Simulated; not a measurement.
{"formula": "V3O7", "space_group": "Pmmn", "property": "orbital make-up of the electronic states", "method": {"name": "r²SCAN+U+rVV10 (U = 1 eV on V), with Löwdin's projections of the states", "program": "our DFT code", "known_error": "In our tests on eleven compounds of Cr to Ni, VASP's U, which acts on other orbitals than our DFT code's, gave the d states 1 to 9 points more of the valence edge, in one made the lowest empty state another band's, and moved the d states' centre up by up to 0.4 eV and the anion's p down by up to 0.6 in the five where those were compared, while another choice of orbitals often changes a share by 10 to 60% of itself."}, "notes": ["Our DFT code projects the states on free atoms' orbitals, made orthogonal by Löwdin's method, and our own script averages over energy, so counts and shares are approximate.", "A shell's centre is the mean energy of the middle 80% of its filled states, over all its element's atoms, and its marks are the means around their 10% and 90% points. Its count includes its share of the bonds, so a formally empty shell has one too.", "What a shell has below the lowest energy that is counted, as in the 2s bands of N, O and F, is left out, so its count can be short.", "Energies are from the valence-band top, and states are counted down to −12 eV. A shell may have gaps between its marks, so its centre is a mean and needn't be a level. Weight in a distant band can pull a mark far out, and the centre too.", "The U lowers the filled states of the shell that it acts on and raises the empty ones, so these figures depend on its size.", "The shares of the highest filled and the lowest empty state are means over any states that are degenerate with them. Those within 0.3 eV can differ, since a flatter band nearby can outweigh that state.", "The rest of the states lies in shells that aren't named, such as most elements' outer s, or in no orbital, as between the atoms. Most metals' empty p shells aren't projected on, so their neighbours' counts and shares take in part of that weight.", "The remaining notes are on the crystal's structure and ground state.", "r²SCAN+U+rVV10 can choose the wrong magnetic order, or give one to a crystal that really has none.", "A U can give moments to a compound with one d electron that really has none, as it does the metal SrVO₃, and VO₂, whose ions really pair."], "caution": "The crystal's structure or ground state is in some doubt; see the notes after the results.", "structure": {"origin_choice": 2, "cell": {"a": 5.393, "b": 10.659, "c": 4.196}, "sites": [["V", "2a", 0.25, 0.25, 0.119], ["V", "4e", 0.25, 0.5234, 0.8878], ["O", "2a", 0.25, 0.25, 0.4976], ["O", "4e", 0.25, 0.5294, 0.5128], ["O", "8g", 0.0206, 0.1144, 0.9988]], "relaxed_in": "r²SCAN+U+rVV10 (U = 1 eV on V)", "starting_structure": "a calculated one from the Materials Project"}, "values": {"filled_shells": {"V 3d": {"electrons_per_atom": 2.9, "centre_eV": -4.49, "lower_mark_eV": -6.2, "upper_mark_eV": -1.3}, "O 2p": {"electrons_per_atom": 4.7, "centre_eV": -3.99, "lower_mark_eV": -6.1, "upper_mark_eV": -2.2}}, "shares_within_0.3_eV_of_the_valence_band_top_percent": {"V 3d": 85, "O 2p": 14, "the rest": 1}, "shares_within_0.3_eV_of_the_conduction_band_bottom_percent": {"V 3d": 80, "O 2p": 17, "the rest": 3}, "shares_of_the_highest_filled_state_percent": {"V 3d": 81, "O 2p": 18, "the rest": 2}, "shares_of_the_lowest_empty_state_percent": {"V 3d": 79, "O 2p": 17, "the rest": 4}, "other_spins_edge_below_the_valence_band_top_eV": 1.67, "other_spins_edge_above_the_conduction_band_bottom_eV": 0.02, "top_and_bottom_have_opposite_spins": false}, "ground_state": {"method": "r²SCAN+U+rVV10", "program": "our DFT code", "energy_above_hull_meV_per_atom": 43, "magnetic_order": "ferromagnetic", "kind_of_order_is_decided_in_this_method": false}, "notes_on_the_results": {"notes": ["The remaining notes are on the crystal's structure and ground state.", "The crystal's relaxation began in space group Pnma with 40 atoms in the primitive cell, and ended within 0.03 Å of the higher symmetry of space group Pmmn.", "Another structure of this formula, one from the Materials Project in space group C2/c, lies 36 meV per atom below the crystal.", "The magnetic order is undecided, since the lowest states are too close to rank with confidence.", "The electrons with a U may settle in several states, and this is the lowest that a search found in this cell."]}, "run_times": {"this_property": ["Our DFT code, r²SCAN+U+rVV10 single point with density of states (40 atoms, 72 k-points, 462-point k-mesh for the density of states, spin-polarised): 3.9 min on 16 vCPUs (AMD EPYC)."]}}